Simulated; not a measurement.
{"formula": "BaAg4Sb3", "space_group": "P4/mmm", "property": "electric field gradients and quadrupole couplings", "method": {"name": "r²SCAN+rVV10", "program": "dft", "known_error": "In our tests on 74 crystals, 83 quadrupole couplings of various elements lay typically 10% from the measured ones, and within 25% four times in five, though small ones can be far off."}, "notes": ["The gradients are for atoms at rest. Vzz is the tensor's principal value of largest size. A coupling is the size of eQVzz/h, for the isotope's tabulated quadrupole moment Q (Stone, IAEA, INDC(NDS)-0833, 2021). A site's number counts its element's sites in the structure's order.", "Spin–orbit coupling is left out, which can move the gradients at and beside Sb. In our tests it moved some heavy elements' by next to nothing, and Bi's in Bi₂Se₃ by over half."], "caution": "Some of these results are doubtful; see the notes after them.", "structure": {"cell": {"a": 4.828, "c": 8.743}, "sites": [["Ba", "1a", 0, 0, 0], ["Ag", "4i", 0, 0.5, 0.328], ["Sb", "1b", 0, 0, 0.5], ["Sb", "2h", 0.5, 0.5, 0.1624]], "relaxed_in": "r²SCAN+rVV10", "starting_structure": "a calculated one from the Alexandria database"}, "values": {"sites": {"Ba": {"Vzz_1e21_V_per_m2": 0.06, "asymmetry": 0.0, "isotope": "137Ba", "quadrupole_coupling_size_MHz": 0.367, "highest_NQR_line_MHz": 0.183}, "Ag": {"Vzz_1e21_V_per_m2": 1.75, "asymmetry": 0.39}, "Sb1": {"Vzz_1e21_V_per_m2": -1.39, "asymmetry": 0.0, "Vzz_axis": "along c", "isotope": "121Sb", "quadrupole_coupling_size_MHz": 18.3, "highest_NQR_line_MHz": 5.49}, "Sb2": {"Vzz_1e21_V_per_m2": 27.9, "asymmetry": 0.0, "Vzz_axis": "along c (towards a neighbouring Sb)", "isotope": "121Sb", "quadrupole_coupling_size_MHz": 366, "highest_NQR_line_MHz": 110}}}, "ground_state": {"method": "r²SCAN+rVV10", "program": "dft", "energy_above_hull_meV_per_atom": 51, "magnetic_order": "none"}, "notes_on_the_results": {"notes": ["At Sb1, a coarser mesh of k-points changes the gradient by 16%.", "By Löwdin's projections, Sb1's p orbital along the axis of Vzz holds 1.36 electrons, and the two across it 1.38 each on average; Sb2's p orbital along the axis of Vzz holds 1.02 electrons, and the two across it 1.37 each on average. These counts move charge from anions to cations, so they compare only between sites with like neighbours, and to about 0.03 electron. In our tests such counts followed large changes of a gradient, but not always those of about 10%.", "At Ba and Ag, a coarser mesh of k-points may change the gradient by up to a quarter, or by 0.04 × 10²¹ V/m² where it is small."]}, "run_times": {"this_property": ["r²SCAN+rVV10 single point with electric field gradients, 2 runs (8 atoms): 9 s (968 k-points) and 14 s (1,960 k-points) on 16 vCPUs (AMD EPYC).", "r²SCAN+rVV10 single point (8 atoms, 400 k-points): 25 s on 4 vCPUs (AMD EPYC).", "Together these used 7.8 vCPU-minutes."]}}